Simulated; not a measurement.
{"fragment": "CCO", "formula": "C2O", "face": "Mo(111)", "about": "Part of a network of reactions for the thermal atomic layer deposition of Mo on itself. The slab was cut from the crystal at rev-vdW-DF2's lattice (a = 3.149 Å), and is 9.7 Å thick, with its lowest 50% of atoms held. In rev-vdW-DF2 its surface energy is 8% above that of the lowest face that was tried, (110). In rev-vdW-DF2's tests of this slab with Cl, CO and an adatom, a finer k-mesh than the energies' moved an energy of adsorption by up to 0.03 eV (1.5%), a wider cell (where the site was the same) by 0.010 eV (0.6%), and more held layers by 0.06 eV (3.7%), where the percentages are of those energies' mean size.", "method": "Plane-wave PAW DFT. rev-vdW-DF2 made the structures and vibrations, from starts that learned potentials proposed, and r²SCAN+rVV10, optB88-vdW and RPBE are single points on those structures. optB88-vdW is close kin to rev-vdW-DF2, so their agreement shows little, and RPBE has no dispersion, so it binds large fragments too weakly. A star marks what is adsorbed. Each fragment is alone in its cell on a clean face, where a film that grows is crowded and rough. Energies are electronic, with no zero-point energy unless they say so. The slab is Mo84, with its lowest 42 atoms held, in a cell of 1.20 nm² by 25 Å, with a dipole correction. Its k-mesh is 2×2 shifted for structures and 3×3 shifted for energies, which are extrapolated from a Gaussian smearing of 0.2 eV. Each energy had a search for lower electronic states. rev-vdW-DF2's also tested for a magnet, and the other methods have spin only where it found one. Free molecules and solids were relaxed in rev-vdW-DF2 too, in cells and meshes of their own, and each method has one cutoff for them and the slab. Atoms count as bonded within 1.22 times the sum of their covalent radii plus 0.1 Å, and hollows of different stacking aren't told apart. Wavenumbers are with the slab held still, so by the reduced mass the stretch of a bond to one of its atoms is too low, by up to about half where that atom is much the lighter.", "search": "The learned potential PET-MAD relaxed 112 starts, which were made by docking it at random sites. It then tried 64 changes to the lowest. Another learned potential relaxed 144 more starts. DFT relaxed 3 of the proposed structures.", "known_errors": ["Against 9 binding energies of H, O and small molecules on Ru, Rh and Ir, derived from measurements, the mean absolute error was 0.33 eV (29% of the mean size) in rev-vdW-DF2, 0.49 (43%) in r²SCAN+rVV10, 0.33 (29%) in optB88-vdW and 0.29 (25%) in RPBE. In rev-vdW-DF2, all of them were too strong. RPBE's error is mostly that of NH₃ and two alkanes, which it binds too weakly or not at all. In rev-vdW-DF2, 7 differences between them of over 0.2 eV (0.61 on average) were 25% off, and 100% had the right sign. So rev-vdW-DF2 missed our pass mark (0.2 eV and 25%, with differences under 50% off and 85% right in sign). Trends between faces are barely tested. No measured case had a halogen, a precursor or a large ligand, or was on Mo or a compound.", "No measured case had B, Si, P, a bare cluster or a C–C scission, and the error in an energy of formation grows with each atom.", "A random 75 early fragments were searched again, about three times as hard and from another seed. In rev-vdW-DF2 that found a state over 0.1 eV lower (3% of a mean formation energy) in 6 of them, by at most 0.8 eV. The larger ones among them had had about 50 to 65 starts on PET-MAD, where later ones have 112."], "formation_energy_eV": {"reaction": "2 CH4(g) + H2O(g) → CCO* + 5 H2(g)", "rev-vdW-DF2": 1.29, "r²SCAN+rVV10": 1.53, "optB88-vdW": 1.38, "RPBE": 2.26, "range": "0.97 eV, 60% of their mean size (0.24 eV without RPBE)", "signs": "agree"}, "in_rev-vdW-DF2": {"bonded": "C to 4 Mo (×2); O to 1 Mo", "bonds_to_the_slab_Å": {"C1–Mo(s)": [2.13, 2.19, 2.22, 2.23], "C2–Mo(s)": [2.25, 2.34, 2.37, 2.43], "O3–Mo(s)": [2.01]}, "own_bonds_Å": {"C1–C2": 1.45, "C2–O3": 1.35}, "bader_charge_e": -1.89, "bader_charges_e": {"C1": -0.91, "C2": 0.07, "O3": -1.05}, "work_function_eV": {"clean": 4.27, "with_it": 4.51}, "d_band_centre_of_the_bonded_atoms_when_clean_eV": -0.16, "largest_move_of_a_slab_atom_Å": 0.13, "wavenumbers_cm-1": "194 301 342 394 441 477 627 906 1136", "poses_and_their_eV_above_it_on_the_structures_mesh": [["C to 4 Mo (×2); O to 1 Mo", 0.0], ["C to 4 Mo (×2); O to 2 Mo", 0.41]], "structure_Å": "C1 0.00 0.00 0.48; C2 -0.28 -1.40 0.74; O3 -1.21 -1.84 1.62; Mo(s) -0.66 -0.70 -1.49; Mo(s) 1.17 1.35 -0.68; Mo(s) -1.42 1.65 0.03; Mo(s) 1.85 -1.16 0.06; Mo(s) 0.27 -3.17 -0.69; Mo(s) -2.30 -2.56 0.08"}, "run_times": ["a search for a fragment's poses with the learned potential PET-MAD (87 atoms): 347 s on 16 vCPUs (AMD EPYC).", "relaxations with a learned potential, and not DFT (87 atoms): 18 s on one shared H100.", "rev-vdW-DF2 relaxation of a slab, 4 runs (84 to 87 atoms): 71 to 123 s each on 16 vCPUs (AMD EPYC, Intel Xeon).", "rev-vdW-DF2 single point on a slab, with a search for lower electronic states, 3 runs (84 to 87 atoms): 55 to 929 s each on 16 vCPUs (AMD EPYC, Intel Xeon).", "r²SCAN+rVV10 single point on a slab, with a search for lower electronic states, 2 runs (84 to 87 atoms): 183 to 281 s each on 16 vCPUs (AMD EPYC).", "optB88-vdW single point on a slab, with a search for lower electronic states, 2 runs (84 to 87 atoms): 81 to 107 s each on 16 vCPUs (AMD EPYC, Intel Xeon).", "RPBE single point on a slab, with a search for lower electronic states, 2 runs (84 to 87 atoms): 137 to 168 s each on 16 vCPUs (Intel Xeon).", "rev-vdW-DF2 force constants of an adsorbate by finite differences in the DFT code (87 atoms): 554 s on 16 vCPUs (AMD EPYC)."]}